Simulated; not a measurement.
{"formula": "HgCr2S4", "space_group": "Fd-3m", "property": "the gap and the moments in a hybrid functional", "method": {"name": "a hybrid functional, starting from the crystal as relaxed in r²SCAN", "program": "dft", "settings": {"hybrid": "r2SCANh"}, "run_in": "r²SCANh", "as_run": ["The DFT code calculated the crystal as relaxed in r²SCAN, with no atom moved and in its magnetic order, in r²SCANh, which has 10% exact exchange at every range, with the rest of exchange and correlation from r²SCAN."], "in_general": "Bands and any moments are made self-consistent in the hybrid from the ground state's magnetic order, with atoms held and without spin–orbit coupling. The less a crystal screens, the more exact exchange it needs. In our tests against 125 nonmagnetic solids' measured gaps, HSE06 was mostly nearer where PBE0 gave under 5 eV, which averaged 0.5 too wide. PBE0 was nearer above. Beyond 6.5 eV both fell short. The DFT code gives the levels and the moments, and our own scripts find the band edges among them."}, "notes": ["The DFT code calculated the crystal as relaxed in r²SCAN, with no atom moved and in its magnetic order, in r²SCANh, which has 10% exact exchange at every range, with the rest of exchange and correlation from r²SCAN."], "structure": {"origin_choice": 2, "cell": {"a": 10.295}, "sites": [["Hg", "8a", 0.125, 0.125, 0.125], ["Cr", "16d", 0.5, 0.5, 0.5], ["S", "32e", 0.2658, 0.2658, 0.2658]], "relaxed_in": "r²SCAN", "starting_structure": "a calculated one from the Materials Project"}, "values": {"band_gap_by_r²SCANh_in_eV": 1.01}, "notes_on_the_results": {"notes": ["Band gap (r²SCANh): 1.01 eV, from the top of the valence bands at Γ in the majority spin to the bottom of the conduction bands at Γ in the other. The least direct gap within one spin is 1.12 eV, at Γ. r²SCAN's own gap is 0.42 eV, from a point near k = (0.22, 0.22, 0) to Γ, and its least direct gap within one spin is 0.50 eV. Here k is in the reciprocal axes of the conventional cell.", "Moments in r²SCANh: Cr 2.85 (2.80 before) μB, with a net moment of 6.00 μB per formula unit."]}, "run_times": {"this_calculation": ["r²SCANh single point (14 atoms, 3×3×3 k-mesh, spin-polarised): 19 s on 16 vCPUs (AMD EPYC).", "r²SCANh single point with band energies (14 atoms, 3×3×3 k-mesh, bands at 4 k-points, spin-polarised): 27 s on 16 vCPUs (AMD EPYC).", "Together these used 12 vCPU-minutes."]}}